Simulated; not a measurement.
{"formula": "La5Co6", "space_group": "Cmmm", "property": "relaxed structure and formation energy", "method": {"name": "r²SCAN", "program": "dft", "known_error": "On magnetic metals in our tests, it missed measured formation enthalpies by 0.08 eV per atom and volumes by 2% on average. Its competing phases and elements may have used any of our builds. Put on one zero, their energies agreed within 0.13 meV per atom in nine of ten, but about one magnetic run in fifty ended in another state."}, "notes": ["A learned potential took the relaxation's first steps, and DFT finished it. No distortion of lower symmetry was looked for, except any that an order of spins or orbitals brings, so the crystal may be unstable against one.", "The hull is built from a list of measured and predicted phases of these elements, in the same method. Most of those were relaxed by a learned potential and then loosely by DFT, which in a few left the potential's cell as it was.", "In our tests the cohesive energies of 22 transition metals missed by 0.4 eV per atom on average, and a compound carries its elements' errors in proportion.", "The states at the Fermi level are averaged over about 0.1 eV.", "A label such as La1 counts that element's sites, in the structure's order.", "The formation energy is relative to double hcp La and ferromagnetic fcc Co (lower in r²SCAN than its usual form).", "Our list of phases has no other structure of this formula, so none was compared.", "r²SCAN puts the magnetic metals Cr, Fe and Co too low in energy beside many of their compounds, so one that has been made can seem unstable, most of all where that element is among its competing phases. In our tests, the formation energies of CoSb, Co₂P, Zr₂Co, HfCo₂, FeGe, FeSi and Cr₃Si lay about 0.1 to 0.2 eV per atom above measured ones, but those of Pt's alloys with Cr or Fe (CrPt₃, FePt, FePt₃ and Fe₃Pt) lay about as far below.", "r²SCAN can give a metal moments that are too large, or that the real one lacks, and can choose the wrong order."], "caution": "Some of these results are doubtful; see the notes after them.", "values": {"formation_energy_eV_per_atom": 0.036, "energy_above_hull_meV_per_atom": 100, "cohesive_energy_eV_per_atom": 4.33, "band_gap_eV": 0.0, "states_at_fermi_level_per_eV_per_atom": 0.41, "unenhanced_sommerfeld_coefficient_mJ_per_K2_per_mol_of_atoms": 0.97, "density_g_per_cm3": 6.78, "volume_Å3_per_atom": 23.34, "magnetic_order": "antiferromagnetic", "kind_of_order_is_decided_in_this_method": true, "net_moment_μB_per_formula_unit": 0.0, "dimensions_of_bonding": 3, "is_polar": false, "nearest_neighbours_Å": {"Co–Co": 2.25, "La–Co": 3.02}, "neighbours": {"La1": "12 Co at 3.11 Å and 6 La (4 at 3.90 and 2 at 3.96 Å)", "La2": "7 Co (2 at 3.02, 4 at 3.07 and 1 at 3.85 Å) and 8 La (2 at 3.90, 2 at 3.96 and 4 at 3.98 Å)", "La3": "7 Co (2 at 3.02, 4 at 3.08 and 1 at 3.82 Å) and 8 La (2 at 3.82, 2 at 3.96 and 4 at 3.98 Å)", "Co1": "2 Co at 2.25 Å (123° apart) and 7 La (2 at 3.02, 4 at 3.08 and 1 at 3.85 Å)", "Co2": "2 Co at 2.27 Å (121° apart) and 7 La (4 at 3.07, 2 at 3.11 and 1 at 3.82 Å)", "Co3": "3 Co (2 at 2.27 and 1 at 2.37 Å) and 6 La (2 at 3.02 and 4 at 3.11 Å)"}, "lowest_mixture_of_other_formulas": [{"formula": "LaCo", "space_group": "P6_3/mmc", "share_of_atoms": 0.818, "formation_energy_eV_per_atom": -0.07, "structure_is_from": "our own calculations"}, {"formula": "LaCo3", "space_group": "R-3m", "share_of_atoms": 0.182, "formation_energy_eV_per_atom": -0.036, "structure_is_from": "Alexandria"}], "energy_above_that_mixture_meV_per_atom": 100}, "structure": {"cell": {"a": 3.956, "b": 31.01, "c": 4.186}, "sites": [["La", "2a", 0, 0, 0], ["La", "4i", 0, 0.3914, 0], ["La", "4j", 0, 0.1973, 0.5], ["Co", "4i", 0, 0.2674, 0], ["Co", "4j", 0, 0.0742, 0.5], ["Co", "4j", 0, 0.4619, 0.5]], "relaxed_in": "r²SCAN", "before_relaxation": {"source": "a calculated one from the Alexandria database", "space_group": "Cmmm", "cell": {"a": 3.995, "b": 29.274, "c": 4.113}, "sites": [["La", "2a", 0, 0, 0], ["La", "4i", 0, 0.3882, 0], ["La", "4j", 0, 0.1964, 0.5], ["Co", "4i", 0, 0.2711, 0], ["Co", "4j", 0, 0.0794, 0.5], ["Co", "4j", 0, 0.4599, 0.5]]}}, "notes_on_the_results": {"notes": ["The relaxed crystal is itself among the listed phases, one from Alexandria.", "In its magnetic order, a distortion shifts atoms by up to 0.02 Å, which is averaged out in the structure that is given."]}, "run_times": {"relaxation_and_ground_state": ["The learned potential PET-OMat, first guess at the structure, which DFT may not use (11 atoms): 12 s on 4 vCPUs (AMD EPYC).", "r²SCAN single point, 2 runs (11 atoms): 25 s (60 k-points, spin-polarised) and 25 s (200 k-points, light settings) on 4 vCPUs (AMD EPYC).", "r²SCAN single point, 41 runs (spin-polarised): from 14 s (11 atoms, 200 k-points, light settings) to 99 s (22 atoms, 270 k-points) on 16 vCPUs (AMD EPYC), summing to 27 min.", "r²SCAN relaxation, 3 runs (spin-polarised): from 28 s (11 atoms, 160 k-points, 4 steps) to 57 s (22 atoms, 80 k-points, 5 steps) on 16 vCPUs, summing to 2.1 min.", "r²SCAN single point, 6 runs (11 atoms, 200 k-points, spin-polarised, light settings): 5.8 to 8.4 min each on 16 vCPUs (AMD EPYC), summing to 40 min.", "r²SCAN single point with band energies (22 atoms, 270 k-points, bands at 122 k-points, spin-polarised): 3.6 min on 16 vCPUs (AMD EPYC).", "Together these used 19 vCPU-hours."]}}